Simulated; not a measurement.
{"material": "amorphous SiO₂/largely crystalline HfO₂ with an oxide layer of 75% Ca and 25% Li", "family": "dipole layers between amorphous silica and largely crystalline hafnia", "design": {"dopant": "Ca", "codopant": "Li", "share": 25}, "added_cations_1e14_per_cm2": {"Ca": 5.44, "Li": 1.81}, "method": "Learned potentials made this structure. NEP89 quenched the two films, and PET-MAD relaxed them, and then, with every mass set to 25 u, melted the middle of the stack at 5000 K, held it at 3200 K for 4.5 ps, cooled it to 1400 K in 9 ps and then to 100 K, and relaxed it. r²SCAN at 500 eV (PAW, Γ point, dipole correction) then relaxed it for up to 12 steps, towards 0.12 eV/Å. Atoms tagged 0 stayed where the potentials put them, and those tagged 2 moved as one body. The undoped stacks' and crystalline oxides' values were calculated beforehand in the DFT code, with the same PAW files. A threshold shift is the vacuum step of a blank, which is the same stack with a layer of HfO₂, less this stack's.", "check_against_measurements": "This method missed its check: for six elements, differences between mean shifts were 0.32 V off, where 0.25 was allowed and predicting no change gives 0.44. That supports a large change's direction, and not its size. The other quantities are unchecked. No measured shift was compared for Ca. No measured shift was compared for Li.", "limits": "There is no silicon channel, gate metal or fixed charge, and the layer was put at the interface by hand. The potentials have no explicit long-range electrostatics. PET-MAD's energies favour large dipoles more than r²SCAN's do, so it probably exaggerates differences between layers. The slab's free faces can set its gap. The melt's height is fixed by an assumed volume for each oxide, which the added thickness mostly repeats.", "note": "This is one small glass. Its step scatters from glass to glass by 0.6 to 1.2 V, depending on the layer, so only the mean of many is a prediction. A state's shares are as the DFT code divides it among the atoms, and another division would give other shares.", "zero_of_the_shifts": "The blank only adds HfO₂ to HfO₂, which should shift nothing, yet its vacuum step lies 0.26 ± 0.05 V from that of the stack with no layer, for an unknown cause. So the zero of these shifts is unsure by about that much, and those from the blank were mostly more negative than the measured ones.", "threshold_shift_of_all_cells_V": {"mean": -0.834, "standard_error": 0.082, "cells": 124, "mean_from_the_stack_with_no_layer": -0.563}, "r2SCAN": {"vacuum_step_hafnia_less_silica_eV": -2.106, "slab_gap_eV": 3.098, "highest_filled_state_shares": {"O": 0.95, "Si": 0.04, "Hf": 0.0, "Ca": 0.01, "Li": 0.0}, "lowest_empty_state_shares": {"O": 0.39, "Si": 0.0, "Hf": 0.61, "Ca": 0.0, "Li": 0.0}, "threshold_shift_V": 0.717, "largest_force_left_eV_per_angstrom": 0.191, "dopants": {"Ca": {"effective_coordination_number": 4.74, "oxygen_bond_angstrom": 2.335, "share_of_its_oxygens_on_Si": 0.79, "share_of_its_oxygens_on_Hf": 0.32}, "Li": {"effective_coordination_number": 4.66, "oxygen_bond_angstrom": 2.119, "share_of_its_oxygens_on_Si": 0.9, "share_of_its_oxygens_on_Hf": 0.4}}, "Si_O_Si_bridges": 39, "oxygens_on_one_Si": 18, "O_O_bonds": 0}, "structure_from_the_learned_potentials": {"cell_angstrom": [10.5, 10.5, 28.0], "elements": "O O O Si O O Si Si O O O O O O Si O O Si Si O O O Si O O Si Si Si Si O O O Si Si O O O O O O O O O Si O Si O O O O O O Si Si Si O Si O Si O Si O O Si O Si Si O O O O O O O Hf O O O Hf O O O Hf O O O O Hf Hf Hf O Hf Hf Hf O Hf Hf O Hf O Hf Hf O O O Hf Hf O O O O O Hf O O O Hf O O O Hf Hf O Hf O Hf Hf O O O O O O O O O Hf O O O O O O O O O O Ca Ca Ca O Li Ca O O Ca O Li Ca", "tags": "001010111011001110000110000011110101011110001100110011000111111100001100212122211211121222112121112111212212211112122212222121111112221122221212111111111111111", "positions_angstrom": [[1.993, 1.491, 8.746], [4.124, 2.274, 7.349], [0.389, 10.498, 12.825], [9.264, 4.665, 5.825], [8.486, 9.078, 10.375], [5.684, 2.677, 5.318], [5.06, 8.984, 8.99], [3.727, 4.362, 10.923], [8.06, 1.064, 10.028], [8.797, 4.752, 7.379], [6.216, 8.453, 15.298], [0.913, 5.73, 9.611], [2.145, 7.383, 7.809], [10.11, 0.345, 8.501], [6.008, 6.131, 9.465], [0.06, 5.956, 12.22], [3.63, 3.425, 9.619], [0.971, 0.713, 7.738], [4.201, 2.12, 5.743], [4.209, 0.537, 5.381], [8.827, 8.846, 5.834], [10.462, 0.93, 15.35], [7.711, 10.12, 9.447], [0.707, 1.694, 6.456], [6.186, 9.282, 5.814], [2.077, 8.446, 6.576], [9.853, 7.606, 6.144], [4.667, 9.713, 6.202], [1.071, 0.821, 13.971], [4.934, 7.678, 12.244], [8.218, 3.552, 9.91], [6.52, 4.898, 8.567], [0.854, 7.152, 8.774], [8.296, 2.298, 11.03], [7.365, 2.613, 7.448], [4.36, 5.898, 10.242], [4.688, 10.034, 7.79], [5.68, 7.494, 8.589], [9.697, 10.107, 17.199], [0.563, 8.124, 10.013], [0.944, 8.401, 15.493], [10.065, 7.369, 7.77], [2.804, 2.816, 5.17], [7.881, 3.848, 8.366], [3.817, 8.584, 9.969], [6.872, 1.076, 13.485], [1.689, 9.894, 7.181], [1.978, 3.761, 7.447], [9.683, 2.459, 11.74], [6.915, 6.394, 10.741], [3.549, 8.567, 5.901], [7.71, 10.076, 7.838], [2.271, 9.317, 15.625], [8.831, 0.304, 15.623], [2.926, 2.761, 8.316], [8.186, 3.61, 5.151], [1.425, 3.113, 6.062], [6.132, 9.773, 9.908], [7.385, 8.709, 14.211], [7.846, 7.373, 13.426], [3.876, 7.43, 11.11], [7.092, 2.053, 12.174], [6.896, 9.903, 13.142], [1.311, 5.912, 11.212], [9.304, 6.249, 5.408], [7.235, 2.443, 5.826], [7.643, 9.903, 6.227], [7.726, 0.898, 5.535], [1.712, 2.292, 13.789], [2.19, 4.549, 11.48], [0.268, 4.088, 5.491], [0.856, 7.983, 5.593], [8.377, 4.835, 22.796], [9.47, 8.389, 19.18], [1.833, 3.082, 22.42], [9.565, 2.942, 17.224], [8.375, 1.336, 22.792], [0.361, 10.084, 21.035], [9.748, 8.333, 21.321], [4.319, 1.393, 19.194], [5.252, 4.732, 15.049], [0.359, 3.085, 21.033], [5.286, 8.114, 17.111], [7.579, 0.579, 16.78], [9.138, 4.896, 18.978], [3.084, 10.09, 20.837], [4.287, 8.275, 19.097], [1.833, 10.083, 22.422], [1.834, 6.582, 22.416], [7.084, 6.583, 22.424], [2.409, 10.469, 14.515], [2.89, 3.106, 18.691], [4.5, 8.335, 21.318], [3.138, 10.064, 18.735], [3.128, 8.335, 22.788], [8.204, 10.166, 18.673], [8.145, 6.792, 18.601], [7.01, 8.599, 18.326], [7.08, 3.082, 22.421], [1.786, 8.388, 18.926], [8.281, 2.978, 18.736], [0.242, 4.742, 17.152], [0.685, 1.334, 22.848], [4.053, 6.441, 17.152], [3.128, 4.832, 22.786], [9.747, 1.333, 21.321], [0.46, 1.404, 17.46], [5.936, 8.337, 22.849], [5.609, 3.082, 21.03], [4.784, 10.184, 17.391], [9.596, 1.325, 19.16], [8.709, 9.28, 14.987], [5.687, 1.484, 17.591], [3.086, 6.585, 20.832], [4.239, 2.893, 17.053], [5.612, 6.585, 21.034], [4.495, 1.332, 21.321], [0.686, 4.836, 22.846], [9.368, 6.867, 17.051], [8.335, 10.084, 20.837], [7.083, 10.083, 22.42], [9.745, 4.834, 21.321], [8.378, 8.333, 22.794], [5.262, 4.775, 16.983], [0.687, 8.331, 22.847], [2.791, 6.467, 18.737], [0.35, 8.271, 17.515], [1.869, 10.13, 17.044], [1.553, 3.083, 17.041], [6.992, 1.287, 19.121], [6.562, 6.269, 17.511], [8.334, 6.583, 20.838], [0.362, 6.583, 21.027], [5.935, 4.833, 22.845], [6.713, 3.395, 17.597], [1.826, 1.288, 18.923], [4.498, 4.833, 21.316], [5.934, 1.333, 22.847], [3.081, 3.079, 20.833], [3.126, 1.335, 22.796], [4.248, 4.75, 19.109], [8.331, 3.087, 20.836], [1.658, 4.719, 18.957], [5.614, 10.084, 21.028], [5.459, 1.277, 14.233], [1.336, 6.496, 17.309], [3.67, 8.597, 15.772], [0.144, 3.739, 13.248], [5.96, 5.843, 13.129], [3.977, 2.957, 14.163], [8.16, 1.28, 14.451], [6.552, 8.707, 11.574], [0.015, 10.293, 10.646], [10.498, 4.951, 15.235], [2.408, 7.056, 11.612], [10.005, 6.999, 14.45], [4.66, 4.073, 12.162], [4.735, 9.878, 14.595], [9.044, 7.057, 10.803]]}, "structure_after_r2SCAN": {"cell_angstrom": [10.5, 10.5, 28.0], "elements": "O O O Si O O Si Si O O O O O O Si O O Si Si O O O Si O O Si Si Si Si O O O Si Si O O O O O O O O O Si O Si O O O O O O Si Si Si O Si O Si O Si O O Si O Si Si O O O O O O O Hf O O O Hf O O O Hf O O O O Hf Hf Hf O Hf Hf Hf O Hf Hf O Hf O Hf Hf O O O Hf Hf O O O O O Hf O O O Hf O O O Hf Hf O Hf O Hf Hf O O O O O O O O O Hf O O O O O O O O O O Ca Ca Ca O Li Ca O O Ca O Li Ca", "tags": "001010111011001110000110000011110101011110001100110011000111111100001100212122211211121222112121112111212212211112122212222121111112221122221212111111111111111", "positions_angstrom": [[1.993, 1.491, 8.746], [4.124, 2.274, 7.349], [1.465, 10.449, 12.328], [9.264, 4.665, 5.825], [8.59, 9.193, 10.383], [5.684, 2.677, 5.318], [5.097, 8.976, 8.958], [3.921, 4.352, 10.84], [7.872, 1.173, 9.95], [8.797, 4.752, 7.379], [7.29, 8.399, 15.02], [1.05, 5.698, 9.522], [2.145, 7.383, 7.809], [10.11, 0.345, 8.501], [6.039, 6.158, 9.359], [0.199, 5.75, 12.067], [3.725, 3.404, 9.567], [0.971, 0.713, 7.738], [4.201, 2.12, 5.743], [4.209, 0.537, 5.381], [8.827, 8.846, 5.834], [11.554, 0.775, 14.828], [7.756, 10.163, 9.432], [0.707, 1.694, 6.456], [6.186, 9.282, 5.814], [2.077, 8.446, 6.576], [9.853, 7.606, 6.144], [4.667, 9.713, 6.202], [2.167, 0.721, 13.475], [5.088, 7.687, 12.159], [8.388, 3.62, 9.881], [6.51, 4.846, 8.561], [0.854, 7.152, 8.774], [8.548, 2.293, 10.866], [7.365, 2.613, 7.448], [4.449, 5.918, 10.174], [4.688, 10.034, 7.79], [5.69, 7.496, 8.475], [10.745, 9.938, 16.603], [0.607, 8.082, 10.039], [1.987, 8.258, 14.924], [10.065, 7.369, 7.77], [2.804, 2.816, 5.17], [7.881, 3.848, 8.366], [3.856, 8.572, 9.937], [7.74, 1.163, 13.472], [1.689, 9.894, 7.181], [1.978, 3.761, 7.447], [10.039, 2.161, 11.351], [7.018, 6.471, 10.567], [3.549, 8.567, 5.901], [7.71, 10.076, 7.838], [3.321, 9.156, 15.069], [9.947, 0.149, 15.105], [2.926, 2.761, 8.316], [8.186, 3.61, 5.151], [1.425, 3.113, 6.062], [6.192, 9.708, 9.888], [8.245, 8.733, 13.785], [8.405, 7.438, 12.872], [3.964, 7.441, 11.086], [7.572, 2.228, 12.252], [7.512, 10.042, 13.032], [1.464, 5.839, 11.105], [9.304, 6.249, 5.408], [7.235, 2.443, 5.826], [7.643, 9.903, 6.227], [7.726, 0.898, 5.535], [2.668, 2.233, 13.333], [2.395, 4.518, 11.42], [0.268, 4.088, 5.491], [0.856, 7.983, 5.593], [9.517, 4.694, 22.228], [10.6, 8.254, 18.627], [2.973, 2.941, 21.852], [10.622, 2.723, 16.665], [9.515, 1.195, 22.223], [1.502, 9.942, 20.466], [10.888, 8.192, 20.753], [5.421, 1.269, 18.612], [6.197, 4.638, 14.613], [1.5, 2.944, 20.464], [6.344, 7.934, 16.72], [8.655, 0.369, 16.221], [10.25, 4.753, 18.351], [4.225, 9.949, 20.268], [5.385, 8.155, 18.593], [2.974, 9.942, 21.854], [2.974, 6.441, 21.847], [8.225, 6.442, 21.855], [3.51, 10.378, 14.021], [3.998, 2.927, 18.155], [5.64, 8.194, 20.75], [4.235, 9.949, 18.177], [4.268, 8.194, 22.22], [9.268, 10.021, 18.122], [9.252, 6.673, 18.036], [8.082, 8.439, 17.904], [8.221, 2.941, 21.852], [2.901, 8.242, 18.366], [9.341, 2.806, 18.167], [1.313, 4.507, 16.643], [1.825, 1.193, 22.28], [5.081, 6.293, 16.666], [4.268, 4.691, 22.218], [10.888, 1.192, 20.752], [1.547, 1.219, 16.934], [7.077, 8.196, 22.28], [6.75, 2.941, 20.462], [5.851, 10.043, 16.851], [10.696, 1.151, 18.604], [9.73, 9.207, 14.298], [6.767, 1.352, 16.862], [4.226, 6.444, 20.264], [5.265, 2.797, 16.508], [6.752, 6.444, 20.465], [5.635, 1.191, 20.752], [1.827, 4.695, 22.278], [10.344, 6.892, 16.43], [9.476, 9.942, 20.269], [8.223, 9.942, 21.852], [10.886, 4.693, 20.753], [9.518, 8.192, 22.226], [6.329, 4.643, 16.528], [1.827, 8.19, 22.278], [3.816, 6.308, 18.211], [1.442, 8.141, 16.966], [2.91, 9.977, 16.501], [2.628, 2.893, 16.492], [8.078, 1.146, 18.485], [7.626, 6.139, 17.027], [9.474, 6.442, 20.27], [1.502, 6.442, 20.458], [7.076, 4.692, 22.277], [7.798, 3.257, 17.014], [2.918, 1.126, 18.394], [5.639, 4.692, 20.748], [7.074, 1.192, 22.278], [4.221, 2.938, 20.265], [4.267, 1.194, 22.228], [5.359, 4.591, 18.576], [9.472, 2.946, 20.268], [2.761, 4.538, 18.426], [6.754, 9.943, 20.459], [6.585, 1.365, 14.614], [2.304, 6.322, 16.822], [4.7, 8.432, 15.315], [0.753, 3.385, 12.897], [6.384, 5.902, 12.777], [4.807, 2.901, 13.958], [9.264, 1.252, 14.018], [6.739, 8.696, 11.427], [0.209, 10.322, 10.573], [11.454, 4.764, 14.778], [2.509, 7.008, 11.606], [10.834, 6.841, 14.081], [4.979, 4.096, 11.977], [5.823, 9.814, 14.491], [9.153, 7.086, 10.758]]}, "run_times": ["melt and quench of 2 cells with the learned potential PET-MAD, 64 runs (159 atoms): 1,928 to 5,851 s each on 4 vCPUs (AMD EPYC, Intel Xeon).", "r²SCAN relaxation, 124 runs (159 atoms): 124 to 1,254 s each on 16 vCPUs (AMD EPYC, Intel Xeon).", "HSE06 single point, 4 runs (159 atoms): 362 to 1,818 s each on 16 vCPUs (AMD EPYC, Intel Xeon)."]}